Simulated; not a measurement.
{"formula": "Rb3InSb2", "space_group": "Ibam", "property": "effective masses", "method": {"name": "r²SCAN+rVV10 without spin–orbit coupling or phonons, as the bare bands' conductivity masses, averaged over each edge's carriers at 300 K", "program": "The DFT code and BoltzTraP2 26.3.1", "known_error": "In our tests against HSE06 with spin–orbit coupling, r²SCAN's mean masses were 8% off for the electrons of 12 semiconductors and 13% off for the holes of nine, which were mostly too light."}, "notes": ["A carrier's mass is the harmonic mean over directions.", "The distance to the next band is the least at one k-point, among the states within 0.1 eV of the edge.", "Spin–orbit coupling on its heavy atoms can change the masses markedly.", "Coordinates of k are in the reciprocal axes of the conventional cell.", "The remaining notes are on the crystal's structure and ground state.", "Without spin–orbit coupling, a narrow gap in r²SCAN+rVV10 of a compound of Sb, Te, Hg or Tl can be too wide as well as too narrow."], "structure": {"cell": {"a": 8.617, "b": 15.709, "c": 7.529}, "sites": [["Rb", "4a", 0, 0, 0.25], ["Rb", "8j", 0.2081, 0.3264, 0], ["In", "4b", 0.5, 0, 0.25], ["Sb", "8j", 0.1881, 0.5978, 0]], "relaxed_in": "r²SCAN+rVV10", "starting_structure": "a calculated one, made by putting other elements into a structure from the Materials Project or the Crystallography Open Database and relaxing it with the learned potential PET-OMat"}, "values": {"electron_mass_mₑ": 0.17, "electron_masses_by_direction_mₑ": {"along a": 0.15, "along c": 0.17, "along b": 0.19}, "electron_density_of_states_mass_mₑ": 0.16, "effective_density_of_conduction_states_at_300_K_per_cm3": 1.6e+18, "conduction_bottom_at": "Γ", "distance_to_the_next_conduction_band_eV": 0.54, "hole_mass_mₑ": 1.8, "hole_masses_by_direction_mₑ": {"along c": 1.2, "along a": 1.5, "along b": 7.1}, "hole_density_of_states_mass_mₑ": 2.8, "effective_density_of_valence_states_at_300_K_per_cm3": 1.2e+20, "valence_top_at": "near k = (0, 0.38, 0)", "distance_to_the_next_valence_band_eV": 0.01}, "ground_state": {"method": "r²SCAN+rVV10", "program": "dft", "energy_above_hull_meV_per_atom": 0, "magnetic_order": "none"}, "run_times": {"this_property": ["r²SCAN+rVV10 single point with band energies, 6 runs (12 atoms, 48 k-points): from 6 s (bands at 26 k-points) to 39 s (bands at 320 k-points) on 16 vCPUs (AMD EPYC), summing to 2.4 min.", "r²SCAN+rVV10 single point with band energies (12 atoms, 48 k-points, bands at 1 k-point): 10 s on 4 vCPUs (AMD EPYC).", "BoltzTraP2, band interpolation and Boltzmann transport (12 atoms, 6 bands, 566 irreducible k-points): 19 s on 4 vCPUs (AMD EPYC).", "Together these used 40 vCPU-minutes."]}}